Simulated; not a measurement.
{"material": "Pnnm PtGe₂(101) on Fm-3m CoSi₂(111)", "family": "joints between two conductors", "design": {"substrate": "CoSi2", "film": "PtGe2", "fit": 1}, "method": "One abrupt interface between two stoichiometric slabs in vacuum, at 0 K, with the film strained to the substrate. Indices are on the axes of each space group's standard setting. Each crystal was relaxed beforehand in r²SCAN+rVV10 in VASP. The learned potential PET-MAD ranked its faces and endings, and with D3 chose the arrangement, and but for magnetic metals and some other magnets set the film's thinning and inner displacements and each slab's far face, which DFT holds as they are. r²SCAN+rVV10 in our DFT code (PAW, 480 eV, dipole correction) relaxed up to 6 Å on each side of the interface, and the same atoms of each slab alone, for up to three pairs of endings. The values are those of the pair with the highest work of separation less the cost of its two cuts, which is the potential's less what the bare slabs gain in DFT. That pair's bare film is then compared, by its shape, with a table, made once beforehand, of the substrates that this library's calculations relaxed for the same cut of its face. Here the most like of them lies clearly above the lowest in a cell that tiles this one, of those with no more paired anions. So the film is also started from that lowest slab, strained to fit, and relaxed and run in the same way as the search's. It ends 0.12 J/m² lower, so the work of separation, the film's bare levels and the contact potential are that film's.", "check_against_measurements": {"summary": "The works were compared with published values for 30 pairs. The 6 pairs of solid elements, whose values rest on estimated surface energies, were 0.27 J/m² off (root mean square), but the 24 of a metal on a carbide, nitride or boride, mostly measured as liquid drops and then raised by 28% (the median by which the solid metals' calculated surface energies exceed their liquids' measured surface tensions), were 1.3 J/m² too high on average, and their differences hardly beat predicting none (1.15 against 1.26 J/m²). The work functions of 41 faces, nearly all of elements, were 0.31 eV off, and 0.11 eV too low on average. Works between other compounds, and the distance, are unchecked. About a fifth of the library was added after this comparison: most of its magnets, ordered alloys and semimetals, every crystal of over 24 atoms, and those with Pr, Nd or a noble gas.", "properties": {"work of separation": {"bar": "missed, with an error in a change of 1.18 J/m², against a bar of 0.45 and 1.44 for predicting no change", "least_change_taken_as_resolved": "1.45 J/m²"}, "contact potential": {"bar": "missed, with an error in a change of 0.41 eV, against a bar of 0.30 and 0.82 for predicting no change", "least_change_taken_as_resolved": "0.45 eV"}}}, "warnings": ["Nothing tests how far the two crystals would react in time, or whether this interface could be grown. Other faces, endings or oxygen contents can give very different values."], "caution": "Some of these results are doubtful; see the notes after them.", "substrate": {"formula": "CoSi2", "space_group": "Fm-3m", "lattice_lengths_A": [5.308, 5.308, 5.308], "face": "(111)", "cells_in_the_ending": 1, "outer_planes_before_relaxing": "Si, Co at 0.8 Å, Si at 1.5 Å", "on_the_relaxed_bare_face": "each element's outermost atom lies at a depth of 0.0 Å for Si and 0.7 Å for Co", "bare_work_function_eV": 5.23}, "film": {"formula": "PtGe2", "space_group": "Pnnm", "lattice_lengths_A": [5.759, 6.216, 2.939], "face": "(101)", "cells_in_the_ending": 1, "outer_planes_before_relaxing": "Ge₂, Pt₂ at 0.4 Å, Ge₂ at 0.9 Å, Ge₂ at 2.6 Å", "on_the_relaxed_bare_face": "each element's outermost atom lies at a depth of 0.0 Å for Pt and 0.1 Å for Ge", "note": "The lattice lengths are the unstrained crystal's, and the bare levels the strained film's.", "bare_work_function_eV": 4.6}, "fit": "3 cells of PtGe₂(101) on 10 of CoSi₂(111), with [10-1] along [1-21], in 122.0 Å² and 210 atoms; the film is strained by +0.6% and +0.5% in the plane and −0.6% along its normal", "values": {"work_of_separation_J_per_m2": 2.34, "shortest_distance_across_A": 2.37, "contact_potential_eV": -0.63}, "standard_errors": {}, "definitions": {"work_of_separation_J_per_m2": "The energy to part the interface into two relaxed slabs, with the film still strained.", "shortest_distance_across_A": "The shortest distance between an atom of the substrate and one of the film.", "contact_potential_eV": "The film's work function less the substrate's, on the bare faces that join."}, "search": ["the learned potential PET-MAD, with D3's dispersion, relaxed 32 placings, and has a work of separation of 2.37 J/m² for this one, against its own bare slabs", "CoSi₂ ends, before relaxing and in one cell of its face, in Si, Co at 0.8 Å, Si at 1.5 Å", "PtGe₂ ends, before relaxing and in one cell of its face, in Ge₂, Pt₂ at 0.4 Å, Ge₂ at 0.9 Å, Ge₂ at 2.6 Å"], "other_endings": [], "bonding": "shortest distance across 2.37 Å (Pt–Si, the film's atom first); contacts within 1.17 times their covalent radii and 0.7 Å of both atoms' shortest: Pt–Si 6.6 per nm² at 2.37–2.76 Å, Ge–Co 4.9 per nm² at 2.41–2.74 Å, Ge–Si 6.6 per nm² at 2.43–2.67 Å, Pt–Co 2.5 per nm² at 2.77–3.04 Å", "structure": {"cell_A": [[0.0, 6.501, 0.0], [-18.766, 0.0, 0.0], [0.0, 0.0, 38.4]], "symbols": "Si Co Si Si Co Si Si Co Si Si Co Si Si Co Si Si Co Si Si Co Si Si Co Si Si Co Si Si Co Si Si Co Si Si Co Si Si Co Si Si Co Si Si Co Si Si Co Si Si Co Si Si Co Si Si Co Si Si Co Si Si Co Si Si Co Si Si Co Si Si Co Si Si Co Si Si Co Si Si Co Si Si Co Si Si Co Si Si Co Si Si Co Si Si Co Si Si Co Si Si Co Si Si Co Si Si Co Si Si Co Si Si Co Si Si Co Si Si Co Si Ge Ge Pt Pt Ge Ge Ge Ge Pt Pt Ge Ge Ge Ge Pt Pt Ge Ge Ge Ge Pt Pt Ge Ge Ge Ge Pt Pt Ge Ge Ge Ge Pt Pt Ge Ge Ge Ge Pt Pt Ge Ge Ge Ge Pt Pt Ge Ge Ge Ge Pt Pt Ge Ge Ge Ge Pt Pt Ge Ge Ge Ge Pt Pt Ge Ge Ge Ge Pt Pt Ge Ge Ge Ge Pt Pt Ge Ge Ge Ge Pt Pt Ge Ge Ge Ge Pt Pt Ge Ge", "substrate_atoms": 120, "positions_from_the_learned_potential_A": [[-15.02, 2.17, 7.56], [-15.02, 6.5, 8.18], [-13.14, 1.08, 8.95], [-15.02, 0.0, 10.48], [-13.14, 1.08, 11.25], [-15.02, 2.17, 12.02], [-13.13, 1.08, 13.54], [-15.01, 2.17, 14.29], [-15.02, 0.0, 15.03], [-15.02, 2.17, 16.55], [-15.0, 0.02, 17.33], [-13.09, 1.06, 18.0], [-16.9, 5.42, 7.56], [-16.89, 3.25, 8.18], [-15.02, 4.33, 8.95], [-16.89, 3.25, 10.48], [-15.02, 4.33, 11.25], [-16.89, 5.42, 12.02], [-15.02, 4.33, 13.53], [-16.9, 5.42, 14.29], [-16.89, 3.25, 15.04], [-16.88, 5.42, 16.55], [-16.91, 3.27, 17.33], [-15.04, 4.35, 17.93], [-11.27, 2.17, 7.56], [-11.26, 6.5, 8.18], [-9.39, 1.08, 8.95], [-11.26, 0.0, 10.48], [-9.39, 1.08, 11.25], [-11.26, 2.17, 12.02], [-9.38, 1.08, 13.55], [-11.26, 2.18, 14.32], [-11.27, 6.49, 15.01], [-11.31, 2.18, 16.56], [-11.32, 6.47, 17.26], [-9.52, 1.06, 17.91], [-13.14, 5.42, 7.56], [-13.14, 3.25, 8.18], [-11.26, 4.33, 8.95], [-13.14, 3.25, 10.48], [-11.27, 4.33, 11.25], [-13.14, 5.42, 12.02], [-11.26, 4.33, 13.53], [-13.15, 5.4, 14.29], [-13.15, 3.25, 15.07], [-13.18, 5.4, 16.54], [-13.19, 3.23, 17.4], [-11.33, 4.36, 17.93], [-7.51, 2.17, 7.56], [-7.51, 6.5, 8.18], [-5.63, 1.08, 8.95], [-7.51, 0.0, 10.48], [-5.64, 1.08, 11.25], [-7.51, 2.17, 12.02], [-5.65, 1.09, 13.55], [-7.52, 2.18, 14.34], [-7.52, 0.0, 15.08], [-7.5, 2.19, 16.62], [-7.59, 0.01, 17.37], [-5.7, 1.09, 17.99], [-9.39, 5.42, 7.56], [-9.39, 3.25, 8.18], [-7.51, 4.33, 8.95], [-9.39, 3.25, 10.48], [-7.51, 4.33, 11.25], [-9.39, 5.42, 12.02], [-7.49, 4.34, 13.55], [-9.38, 5.4, 14.31], [-9.39, 3.25, 15.1], [-9.4, 5.38, 16.57], [-9.39, 3.23, 17.5], [-7.45, 4.34, 17.99], [-3.76, 2.17, 7.56], [-3.76, 6.5, 8.18], [-1.88, 1.08, 8.95], [-3.76, 0.0, 10.48], [-1.88, 1.08, 11.25], [-3.76, 2.17, 12.02], [-1.88, 1.08, 13.53], [-3.76, 2.14, 14.31], [-3.75, 6.5, 15.11], [-3.74, 2.13, 16.57], [-3.74, 6.49, 17.51], [-1.81, 1.11, 17.93], [-5.64, 5.42, 7.56], [-5.63, 3.25, 8.18], [-3.76, 4.33, 8.95], [-5.63, 3.25, 10.48], [-3.76, 4.33, 11.25], [-5.63, 5.42, 12.02], [-3.76, 4.33, 13.55], [-5.62, 5.43, 14.34], [-5.62, 3.25, 15.08], [-5.64, 5.45, 16.62], [-5.55, 3.26, 17.37], [-3.63, 4.3, 17.9], [-0.01, 2.17, 7.56], [-0.0, 6.5, 8.18], [-16.89, 1.08, 8.95], [-0.0, 0.0, 10.48], [-16.9, 1.08, 11.25], [-0.0, 2.17, 12.02], [-16.88, 1.08, 13.53], [-18.76, 2.15, 14.29], [-18.75, 0.0, 15.07], [-18.72, 2.16, 16.54], [-18.72, 6.48, 17.4], [-16.87, 1.1, 17.93], [-1.88, 5.42, 7.56], [-1.88, 3.25, 8.18], [-0.0, 4.33, 8.95], [-1.88, 3.25, 10.48], [-0.01, 4.33, 11.25], [-1.88, 5.42, 12.02], [-0.01, 4.33, 13.54], [-1.88, 5.43, 14.33], [-1.87, 3.24, 15.01], [-1.83, 5.44, 16.57], [-1.83, 3.22, 17.26], [-0.05, 4.31, 18.0], [-7.28, 2.32, 30.84], [-5.8, 5.57, 30.84], [-5.03, 1.36, 30.5], [-8.05, 4.61, 30.5], [-8.96, 0.45, 30.4], [-10.38, 3.7, 30.39], [-7.3, 3.74, 28.33], [-5.8, 0.49, 28.33], [-4.97, 2.89, 27.99], [-8.12, 6.15, 27.99], [-8.94, 1.99, 27.62], [-10.42, 5.24, 27.63], [-7.29, 5.12, 25.82], [-5.81, 1.86, 25.82], [-4.99, 4.25, 25.39], [-8.11, 1.01, 25.39], [-8.93, 3.4, 24.97], [-10.42, 0.15, 24.97], [-7.29, 0.02, 23.22], [-5.8, 3.27, 23.22], [-4.98, 5.66, 22.82], [-8.12, 2.41, 22.82], [-8.93, 4.79, 22.46], [-10.44, 1.51, 22.31], [-7.26, 1.53, 20.66], [-5.83, 4.78, 20.66], [-5.0, 0.61, 20.22], [-8.1, 3.86, 20.23], [-8.66, 6.26, 19.8], [-10.34, 2.98, 19.79], [-13.53, 2.32, 30.84], [-12.06, 5.57, 30.84], [-11.29, 1.36, 30.5], [-14.31, 4.61, 30.5], [-15.22, 0.45, 30.4], [-16.63, 3.7, 30.39], [-13.56, 3.74, 28.33], [-12.05, 0.49, 28.33], [-11.23, 2.89, 27.99], [-14.38, 6.15, 27.99], [-15.19, 1.99, 27.62], [-16.67, 5.24, 27.63], [-13.55, 5.12, 25.82], [-12.06, 1.86, 25.82], [-11.24, 4.25, 25.39], [-14.37, 1.01, 25.39], [-15.19, 3.4, 24.97], [-16.68, 0.15, 24.97], [-13.54, 0.01, 23.2], [-12.03, 3.27, 23.18], [-11.23, 5.66, 22.75], [-14.35, 2.41, 22.77], [-15.18, 4.79, 22.37], [-16.69, 1.54, 22.38], [-13.48, 1.52, 20.56], [-12.05, 4.77, 20.49], [-11.17, 0.61, 19.95], [-14.34, 3.87, 20.16], [-15.14, 6.33, 19.72], [-16.73, 3.07, 19.72], [-1.02, 2.32, 30.84], [-18.31, 5.57, 30.84], [-17.54, 1.36, 30.5], [-1.8, 4.61, 30.5], [-2.71, 0.45, 30.4], [-4.12, 3.7, 30.39], [-1.05, 3.74, 28.33], [-18.31, 0.49, 28.33], [-17.49, 2.89, 27.99], [-1.87, 6.15, 27.99], [-2.68, 1.99, 27.62], [-4.16, 5.24, 27.63], [-1.04, 5.12, 25.82], [-18.32, 1.86, 25.82], [-17.5, 4.25, 25.39], [-1.86, 1.01, 25.39], [-2.68, 3.4, 24.97], [-4.17, 0.15, 24.97], [-1.06, 0.02, 23.18], [-18.32, 3.26, 23.2], [-17.52, 5.66, 22.77], [-1.86, 2.41, 22.75], [-2.66, 4.76, 22.31], [-4.17, 1.54, 22.45], [-1.05, 1.51, 20.49], [-18.38, 4.76, 20.57], [-17.53, 0.61, 20.17], [-1.92, 3.86, 19.94], [-2.76, 6.22, 19.79], [-4.43, 3.0, 19.81]], "relaxed_positions_A": [[-15.02, 2.17, 7.56], [-15.02, 6.5, 8.18], [-13.14, 1.08, 8.95], [-15.02, 0.0, 10.48], [-13.14, 1.08, 11.25], [-15.02, 2.17, 12.02], [-13.13, 1.08, 13.55], [-15.01, 2.17, 14.3], [-15.01, 0.0, 15.05], [-15.03, 2.16, 16.56], [-14.99, 0.02, 17.36], [-13.09, 1.06, 18.06], [-16.9, 5.42, 7.56], [-16.89, 3.25, 8.18], [-15.02, 4.33, 8.95], [-16.89, 3.25, 10.48], [-15.02, 4.33, 11.25], [-16.89, 5.42, 12.02], [-15.02, 4.33, 13.54], [-16.89, 5.42, 14.3], [-16.9, 3.25, 15.05], [-16.87, 5.41, 16.56], [-16.91, 3.27, 17.36], [-15.03, 4.35, 17.96], [-11.27, 2.17, 7.56], [-11.26, 6.5, 8.18], [-9.39, 1.08, 8.95], [-11.26, 0.0, 10.48], [-9.39, 1.08, 11.25], [-11.26, 2.17, 12.02], [-9.39, 1.07, 13.55], [-11.26, 2.17, 14.33], [-11.27, 6.49, 15.04], [-11.31, 2.16, 16.57], [-11.31, 6.45, 17.32], [-9.51, 1.05, 17.94], [-13.14, 5.42, 7.56], [-13.14, 3.25, 8.18], [-11.26, 4.33, 8.95], [-13.14, 3.25, 10.48], [-11.27, 4.33, 11.25], [-13.14, 5.42, 12.02], [-11.26, 4.33, 13.54], [-13.14, 5.4, 14.29], [-13.15, 3.25, 15.07], [-13.18, 5.39, 16.55], [-13.19, 3.22, 17.41], [-11.34, 4.33, 17.94], [-7.51, 2.17, 7.56], [-7.51, 6.5, 8.18], [-5.63, 1.08, 8.95], [-7.51, 0.0, 10.48], [-5.64, 1.08, 11.25], [-7.51, 2.17, 12.02], [-5.64, 1.08, 13.55], [-7.52, 2.17, 14.34], [-7.52, -0.0, 15.07], [-7.5, 2.19, 16.62], [-7.59, 0.0, 17.37], [-5.7, 1.09, 18.0], [-9.39, 5.42, 7.56], [-9.39, 3.25, 8.18], [-7.51, 4.33, 8.95], [-9.39, 3.25, 10.48], [-7.51, 4.33, 11.25], [-9.39, 5.42, 12.02], [-7.5, 4.33, 13.55], [-9.39, 5.4, 14.31], [-9.39, 3.24, 15.11], [-9.41, 5.37, 16.58], [-9.41, 3.23, 17.52], [-7.44, 4.34, 18.0], [-3.76, 2.17, 7.56], [-3.76, 6.5, 8.18], [-1.88, 1.08, 8.95], [-3.76, 0.0, 10.48], [-1.88, 1.08, 11.25], [-3.76, 2.17, 12.02], [-1.88, 1.08, 13.54], [-3.75, 2.14, 14.31], [-3.75, 6.49, 15.12], [-3.73, 2.12, 16.57], [-3.73, 6.48, 17.53], [-1.8, 1.08, 17.93], [-5.64, 5.42, 7.56], [-5.63, 3.25, 8.18], [-3.76, 4.33, 8.95], [-5.63, 3.25, 10.48], [-3.76, 4.33, 11.25], [-5.63, 5.42, 12.02], [-3.76, 4.32, 13.55], [-5.62, 5.42, 14.34], [-5.62, 3.25, 15.07], [-5.64, 5.44, 16.62], [-5.55, 3.25, 17.37], [-3.64, 4.3, 17.93], [-0.01, 2.17, 7.56], [-0.0, 6.5, 8.18], [-16.89, 1.08, 8.95], [-0.0, 0.0, 10.48], [-16.9, 1.08, 11.25], [-0.0, 2.17, 12.02], [-16.89, 1.08, 13.54], [-18.77, 2.15, 14.29], [-18.76, -0.0, 15.07], [-18.72, 2.14, 16.56], [-18.71, 6.47, 17.4], [-16.87, 1.1, 17.96], [-1.88, 5.42, 7.56], [-1.88, 3.25, 8.18], [-0.0, 4.33, 8.95], [-1.88, 3.25, 10.48], [-0.01, 4.33, 11.25], [-1.88, 5.42, 12.02], [-0.01, 4.33, 13.55], [-1.88, 5.42, 14.33], [-1.87, 3.24, 15.04], [-1.83, 5.41, 16.57], [-1.83, 3.2, 17.32], [-0.05, 4.31, 18.07], [-7.28, 2.39, 30.85], [-5.8, 5.64, 30.86], [-5.03, 1.44, 30.51], [-8.05, 4.69, 30.51], [-8.96, 0.52, 30.41], [-10.38, 3.77, 30.41], [-7.3, 3.82, 28.34], [-5.8, 0.57, 28.35], [-4.98, 2.97, 28.01], [-8.13, 6.22, 28.01], [-8.94, 2.06, 27.64], [-10.42, 5.31, 27.64], [-7.3, 5.19, 25.83], [-5.81, 1.94, 25.83], [-4.99, 4.33, 25.41], [-8.12, 1.08, 25.41], [-8.94, 3.47, 24.98], [-10.42, 0.22, 24.98], [-7.3, 0.08, 23.24], [-5.8, 3.33, 23.24], [-4.97, 5.74, 22.83], [-8.13, 2.49, 22.83], [-8.93, 4.85, 22.43], [-10.45, 1.57, 22.35], [-7.28, 1.54, 20.7], [-5.83, 4.79, 20.7], [-5.01, 0.62, 20.21], [-8.1, 3.87, 20.22], [-8.68, 6.27, 19.84], [-10.34, 2.97, 19.8], [-13.53, 2.39, 30.85], [-12.06, 5.64, 30.86], [-11.29, 1.44, 30.51], [-14.31, 4.69, 30.51], [-15.22, 0.52, 30.41], [-16.63, 3.77, 30.41], [-13.56, 3.82, 28.34], [-12.06, 0.57, 28.35], [-11.23, 2.97, 28.01], [-14.38, 6.22, 28.01], [-15.19, 2.06, 27.64], [-16.68, 5.31, 27.64], [-13.55, 5.19, 25.83], [-12.06, 1.94, 25.83], [-11.24, 4.33, 25.41], [-14.37, 1.08, 25.41], [-15.19, 3.47, 24.98], [-16.68, 0.22, 24.98], [-13.55, 0.07, 23.23], [-12.03, 3.33, 23.22], [-11.24, 5.71, 22.74], [-14.35, 2.47, 22.8], [-15.17, 4.85, 22.39], [-16.69, 1.6, 22.39], [-13.51, 1.51, 20.61], [-12.06, 4.78, 20.51], [-11.18, 0.61, 20.0], [-14.35, 3.85, 20.2], [-15.14, 6.32, 19.76], [-16.74, 3.07, 19.76], [-1.02, 2.39, 30.85], [-18.32, 5.64, 30.86], [-17.54, 1.44, 30.51], [-1.8, 4.69, 30.51], [-2.71, 0.52, 30.41], [-4.12, 3.77, 30.41], [-1.05, 3.82, 28.34], [-18.31, 0.57, 28.35], [-17.49, 2.97, 28.01], [-1.87, 6.22, 28.01], [-2.68, 2.06, 27.64], [-4.16, 5.31, 27.64], [-1.04, 5.19, 25.83], [-18.32, 1.94, 25.83], [-17.5, 4.33, 25.41], [-1.86, 1.08, 25.41], [-2.68, 3.47, 24.98], [-4.17, 0.22, 24.98], [-1.07, 0.08, 23.22], [-18.32, 3.32, 23.23], [-17.52, 5.72, 22.8], [-1.87, 2.46, 22.74], [-2.65, 4.82, 22.35], [-4.18, 1.6, 22.43], [-1.05, 1.52, 20.5], [-18.36, 4.76, 20.61], [-17.52, 0.6, 20.2], [-1.92, 3.86, 20.0], [-2.77, 6.22, 19.8], [-4.42, 3.02, 19.85]], "largest_force_eV_per_A": 0.023}, "notes_on_the_results": {"warnings": ["Alone, the slab of PtGe₂ has rearranged, moving an atom of Ge by 1.6 Å. Its bare levels are that slab's, and the work is measured against it.", "The joined cell is the search's own, and wasn't started again from the lower bare film, so it may not be the lowest. A lower one would have a higher work, and could have another line-up and dipole.", "The comparison with measurements had each search's own bare slabs and joined cell, so it doesn't test a work that is found this way."]}, "run_times": ["structure search with the learned potential PET-MAD and D3 (210 atoms): 199 s on 16 vCPUs (AMD EPYC).", "r²SCAN+rVV10 relaxation of a slab in our DFT code, 3 runs (90 to 210 atoms): 169 to 2,056 s each on 16 vCPUs (Intel Xeon).", "r²SCAN+rVV10 single point of a slab in our DFT code (210 atoms): 468 s on 60 vCPUs (Intel Xeon).", "r²SCAN+rVV10 single point of a slab in our DFT code, 2 runs (90 to 120 atoms): 125 to 136 s each on 16 vCPUs (AMD EPYC, Intel Xeon).", "r²SCAN+rVV10 relaxation of the film that starts from the table's slab in our DFT code (90 atoms): 112 s on 16 vCPUs (Intel Xeon).", "r²SCAN+rVV10 single point of the film that starts from the table's slab in our DFT code (90 atoms): 165 s on 16 vCPUs (Intel Xeon)."]}